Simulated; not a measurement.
{"formula": "CaY2CBi", "space_group": "P4/mmm", "property": "orbital make-up of the electronic states", "method": {"name": "r²SCAN, with Löwdin's projections of the states", "program": "our DFT code", "known_error": "In our tests on 61 crystals, our DFT code and VASP agreed within 0.05 eV on a centre and 1 point on a share nine times in ten, but another choice of orbitals often changes a share by 10 to 60% of itself, and typically moves a centre by 0.1 eV, or by 0.3 for an early metal's d and 0.7 for a metal's p."}, "notes": ["Our DFT code projects the states on free atoms' orbitals, made orthogonal by Löwdin's method, and our own script averages over energy, so counts and shares are approximate.", "A shell's centre is the mean energy of the middle 80% of its filled states, over all its element's atoms, and its marks are the means around their 10% and 90% points. Its count includes its share of the bonds, so a formally empty shell has one too.", "Energies are from the Fermi level, and states are counted down to −17 eV. A shell may have gaps between its marks, so its centre is a mean and needn't be a level. Weight in a distant band can pull a mark far out, and the centre too.", "Densities of states are of both spins, and are converged to about 5%, except beside narrow peaks and in dips. Those at the Fermi level are averaged over about 0.1 eV, so beside a steep edge they take in its tail.", "The rest of the states lies in shells that aren't named, such as most elements' outer s, or in no orbital, as between the atoms. Most metals' empty p shells aren't projected on, so their neighbours' counts and shares take in part of that weight.", "The empty d shell of Ca is projected on for the shares, and not for the counts.", "The d shells of Ca and Y are wide enough to take in part of the neighbours' states, so their weight in the filled states and at the Fermi level can be too high.", "These states are calculated without spin–orbit coupling, which would split Bi 6p."], "values": {"filled_shells": {"Y 4d": {"electrons_per_atom": 2.1, "centre_eV": null, "lower_mark_eV": null, "upper_mark_eV": -0.4}, "C 2p": {"electrons_per_atom": 3.6, "centre_eV": -2.36, "lower_mark_eV": -3.8, "upper_mark_eV": -1.5}, "Bi 6s": {"electrons_per_atom": 1.7, "centre_eV": -11.75, "lower_mark_eV": -11.9, "upper_mark_eV": -11.3}, "Bi 6p": {"electrons_per_atom": 4.1, "centre_eV": -3.39, "lower_mark_eV": -4.4, "upper_mark_eV": -2.4}}, "states_at_the_fermi_level_per_eV_per_atom": 0.42, "mean_states_per_eV_per_atom_in_ranges_from_the_fermi_level": {"−1.5 to 0 eV": 0.21, "−0.3 to 0 eV": 0.35, "0 to 0.3 eV": 0.49, "0 to 1.5 eV": 0.89}, "shares_at_the_fermi_level_percent": {"Y 4d": 70, "Ca 3d": 14, "C 2p": 4, "Bi 6p": 2, "Bi 6s": 1, "the rest": 8}, "states_at_the_fermi_level_per_eV_per_atom_of_its_element": {"Ca 3d": 0.29, "Y 4d": 0.74, "C 2p": 0.082, "Bi 6s": 0.03, "Bi 6p": 0.05}}, "structure": {"cell": {"a": 4.903, "c": 5.024}, "sites": [["Ca", "1a", 0, 0, 0], ["Y", "2e", 0, 0.5, 0.5], ["C", "1b", 0, 0, 0.5], ["Bi", "1c", 0.5, 0.5, 0]], "relaxed_in": "r²SCAN", "starting_structure": "a calculated one from the Alexandria database"}, "ground_state": {"method": "r²SCAN", "program": "our DFT code", "energy_above_hull_meV_per_atom": 69, "magnetic_order": "none"}, "notes_on_the_results": {"notes": ["Part of Y 4d lies far down, among the s bands, which pull its lower mark down to −7.9 eV, and can pull its centre too, which comes out at −2.71 eV, so neither is given as a value.", "Within 1.5 eV of the Fermi level the density of states, per eV and atom and averaged over about 0.1 eV, is highest (1.26) at +1.45 eV. Within 1.5 eV of the Fermi level it is lowest (0.10) at −0.75 eV."]}, "run_times": {"this_property": ["Our DFT code, r²SCAN single point with density of states, 2 runs (5 atoms, 7×7×7 k-mesh, 2,548-point k-mesh for the density of states): 22 to 27 s each on 4 vCPUs (AMD EPYC).", "Of these, the runs added for the analysis of the shells (methods run: r²SCAN) used 88 vCPU-seconds.", "Of these, the runs added for the analysis of the Fermi level (methods run: r²SCAN) used 1.8 vCPU-minutes.", "A calculation may also rest on runs that weren't added for it."]}}